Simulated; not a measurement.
{"subject": "Diffusion of the Ti vacancy along the (113) twin boundary of TiSi2 (C54)", "series": ["Vacancies, alone or with a guest, diffusing along the (113) twin boundary of TiSi2 (C54), in which the moving element changes", "Diffusion of the Ti vacancy along grain boundaries of TiSi2 (C54), in which the boundary changes"], "method": "Plane-wave PAW r²SCAN, at a cutoff of 360 eV, with no spin–orbit coupling, zero-point energy, tunnelling or entropy. The periodic cell has 144 sites and one defect, 8.3 Å from its images. Its size is fixed, as are the atoms at its second boundary, 14.3 Å away. The perfect crystal's cell has 96 sites, and meshes that are about as dense. A learned potential proposed the defect's forms and the hops between them, some of several atoms at once, within about 4.5 Å of the boundary. An optimiser of ours then relaxed on r²SCAN's forces the forms that might be lowest, and the forms and saddles of the lowest routes, aiming at 0.03 eV/Å, on 5 k-points and with a Gaussian smearing of 0.25 eV. Those runs had no spin. For some lesser hop it found only a path that stays under the route's top, and no saddle. Hops in which atoms pass from site to site in a ring round the cell, or that take an antisite about half its width from the rest of the defect, were left out. Each relaxed hop was traced from end to end, in steps that move no atom by more than about 1 Å, so a short one may have no points but its ends and its top. No frequencies were calculated. Each energy is a single point on 28 k-points, with a search for lower electronic states, extrapolated from a smearing of 0.15 eV. There the program solves a few k-points and interpolates to the rest, and the search's trials take a coarser mesh. The other methods are such single points on r²SCAN's deciding structures, on 28 k-points, scaled to their own volume of TiSi2: PBEsol (330 eV, lengths × 0.996) and RPBE (330 eV, lengths × 1.0114). Lengths, charges and moments are r²SCAN's. A route is a chain of hops that carries the defect on without end, at least partly along the named direction, and its migration barrier is its highest point over that defect's lowest form. Either element could hop into the vacancy, making antisites near it (up to three in the search's starts), so the defect is any such group that lacks one Ti atom, and it travels whole. Routes that need a second vacancy are left out. The clean boundary has the crystal's composition, and a strongly bound defect may mean that a real one doesn't. Each migration barrier counts from the lowest state in its own cell, so where the boundary binds the mover it can have a higher one than the crystal and still carry more.", "known_errors": "In random cases without a gap, a second search, twice as hard and on another potential, changed the easiest direction's value by 0.03 eV on average (2% of the mean value), and by over 0.1 eV in 4 of 32, and the other direction's by 0.02 eV on average (1% of the mean value), and by over 0.1 eV in 3 of 32. In tests, mostly of metals' grain boundaries, a new search in a cell of about twice the area changed the easiest direction's value by 0.15 eV on average (8% of the mean value), and by over 0.1 eV in 7 of 12, and the other direction's by 0.13 eV on average (6% of the mean value), and by over 0.1 eV in 3 of 11. One ordered boundary or interface at 0 K isn't a real one, which is more disordered and has many routes. ", "lab_check": "Too few measurements could be compared to pass or fail our migration barriers in conducting compounds. The mean error of r²SCAN was 1.56 eV for 3 loosely measured activation energies of guests in films of TiN (205% of their size, with all of ours too high). Such measurements disagree widely, and a film may have open gaps between its grains.", "clean_boundary": {"method": "r²SCAN", "crystal": "C54", "disorientation_deg": 68.98, "energy_J_m2": 1.369, "excess_volume_A": 0.21, "roomiest_hole_radius_A": 2.13, "roomiest_hole_radius_in_the_bulk_A": 1.74, "repeat_in_coincidence_cells": 1, "found_by": "A search of 7,218 trials on interatomic potentials, ranked by the learned PET-MAD, varied the grains' slide, the boundary's number of atoms and its repeat, at the crystal's composition. r²SCAN relaxed the lowest candidates, and this is the lowest of those that ended soundly, or the simplest that ties with it. Another form lies within 3% of its energy."}, "doubts": ["Some of these results are doubtful; see the notes after them."], "in_the_perfect_crystal": [{"defect": "the Ti vacancy", "searched": {"PET-MAD": {"starts": 228, "forms": 192, "paths": 189}, "r²SCAN": {"forms": 6, "paths": 1, "further_tops_looked_at": 2}}, "forms": [{"form": "A", "emptiest_Ti_site_before_it_was_emptied": {"neighbours_A": {"Si": [2.55, 2.55, 2.55, 2.55, 2.74, 2.74, 2.74, 2.74, 2.78, 2.78], "Ti": [3.19, 3.19, 3.19, 3.19]}, "next_atom_beyond_those_A": 4.18, "Voronoi_volume_A3": 14.0}, "nearest_atom_to_that_site_now_A": 2.42, "over_the_lowest_form_eV": {"r²SCAN": 0.0}}, {"form": "B", "antisites": ["Si on Ti, 2.5 Å from the empty site"], "element_of_the_empty_site": "Si", "emptiest_Si_site_before_it_was_emptied": {"neighbours_A": {"Si": [2.52, 2.52, 2.67, 2.79, 2.79, 3.19, 3.19, 3.19, 3.19], "Ti": [2.55, 2.55, 2.74, 2.74, 2.78]}, "next_atom_beyond_those_A": 4.18, "Voronoi_volume_A3": 13.9}, "nearest_atom_to_that_site_now_A": 2.52, "over_the_lowest_form_eV": {"r²SCAN": 1.98}}, {"form": "C", "antisites": ["Si on Ti, 2.7 Å from the empty site"], "element_of_the_empty_site": "Si", "emptiest_Si_site_before_it_was_emptied": {"neighbours_A": {"Si": [2.52, 2.52, 2.67, 2.79, 2.79, 3.19, 3.19, 3.19, 3.19], "Ti": [2.55, 2.55, 2.74, 2.74, 2.78]}, "next_atom_beyond_those_A": 4.18, "Voronoi_volume_A3": 13.9}, "nearest_atom_to_that_site_now_A": 2.48, "over_the_lowest_form_eV": {"r²SCAN": 2.3}}, {"form": "D", "antisites": ["Si on Ti, 2.8 Å from the empty site"], "element_of_the_empty_site": "Si", "emptiest_Si_site_before_it_was_emptied": {"neighbours_A": {"Si": [2.52, 2.52, 2.67, 2.79, 2.79, 3.19, 3.19, 3.19, 3.19], "Ti": [2.55, 2.55, 2.74, 2.74, 2.78]}, "next_atom_beyond_those_A": 4.18, "Voronoi_volume_A3": 13.9}, "nearest_atom_to_that_site_now_A": 2.48, "over_the_lowest_form_eV": {"r²SCAN": 2.45}}, {"form": "E", "antisites": ["Si on Ti, 2.5 Å from the empty site"], "atoms_between_sites": ["Si"], "element_of_the_empty_site": "Si", "emptiest_Si_site_before_it_was_emptied": {"neighbours_A": {"Si": [2.52, 2.52, 2.67, 2.79, 2.79, 3.19, 3.19, 3.19, 3.19], "Ti": [2.55, 2.55, 2.74, 2.74, 2.78]}, "next_atom_beyond_those_A": 4.18, "Voronoi_volume_A3": 13.9}, "nearest_atom_to_that_site_now_A": 1.44, "host_atoms_well_off_their_sites": 1, "over_the_lowest_form_eV": {"r²SCAN": 2.48}}, {"form": "F", "antisites": ["Si on Ti, 4.2 Å from the empty site"], "element_of_the_empty_site": "Si", "emptiest_Si_site_before_it_was_emptied": {"neighbours_A": {"Si": [2.52, 2.52, 2.67, 2.79, 2.79, 3.19, 3.19, 3.19, 3.19], "Ti": [2.55, 2.55, 2.74, 2.74, 2.78]}, "next_atom_beyond_those_A": 4.18, "Voronoi_volume_A3": 13.9}, "nearest_atom_to_that_site_now_A": 2.41, "over_the_lowest_form_eV": {"r²SCAN": 2.76}}], "main_hops": [{"hop": 1, "between_forms": ["A", "A"], "atoms_that_move_A": [["Ti", 3.28]], "Ti_at_the_top": {"neighbours_A": {"Si": [2.4, 2.4, 2.46, 2.46]}, "next_atom_beyond_those_A": 3.06, "Voronoi_volume_A3": 18.0, "Bader_charge_e": 1.21}, "top_over_its_two_ends_eV": {"r²SCAN": [3.84, 3.84]}, "top_over_the_lowest_form_eV": {"r²SCAN": 3.84}}], "lowest_route_in_any_direction": {"hops_in_a_repeat": 2, "repeat_A": 5.92, "highest_hop": 1, "migration_barrier_eV": {"r²SCAN": 3.84, "PBEsol": 3.84, "RPBE": 3.57}}}], "at_the_boundary": [{"defect": "the Ti vacancy", "searched": {"PET-MAD": {"starts": 794, "forms": 319, "paths": 1574}, "r²SCAN": {"forms": 67, "paths": 42, "further_tops_looked_at": 93}}, "forms": [{"form": "A", "emptiest_Ti_site_before_it_was_emptied": {"height_A": 1.2, "neighbours_A": {"Si": [2.51, 2.51, 2.54, 2.63, 2.64, 2.65, 2.68, 2.86]}, "next_atom_beyond_those_A": 3.15, "Voronoi_volume_A3": 15.1}, "nearest_atom_to_that_site_now_A": 1.78, "over_the_lowest_form_eV": {"r²SCAN": 0.0}}, {"form": "B", "emptiest_Ti_site_before_it_was_emptied": {"height_A": 1.2, "neighbours_A": {"Si": [2.51, 2.51, 2.54, 2.63, 2.64, 2.65, 2.68, 2.86]}, "next_atom_beyond_those_A": 3.15, "Voronoi_volume_A3": 15.1}, "nearest_atom_to_that_site_now_A": 1.92, "host_atoms_well_off_their_sites": 3, "over_the_lowest_form_eV": {"r²SCAN": 0.01}}, {"form": "C", "emptiest_Ti_site_before_it_was_emptied": {"height_A": 1.2, "neighbours_A": {"Si": [2.51, 2.51, 2.54, 2.63, 2.64, 2.65, 2.68, 2.86]}, "next_atom_beyond_those_A": 3.15, "Voronoi_volume_A3": 15.1}, "nearest_atom_to_that_site_now_A": 2.22, "host_atoms_well_off_their_sites": 4, "over_the_lowest_form_eV": {"r²SCAN": 0.12}}, {"form": "D", "emptiest_Ti_site_before_it_was_emptied": {"height_A": 1.2, "neighbours_A": {"Si": [2.51, 2.51, 2.54, 2.63, 2.64, 2.65, 2.68, 2.86]}, "next_atom_beyond_those_A": 3.15, "Voronoi_volume_A3": 15.1}, "nearest_atom_to_that_site_now_A": 1.61, "host_atoms_well_off_their_sites": 1, "over_the_lowest_form_eV": {"r²SCAN": 0.15}}, {"form": "E", "emptiest_Ti_site_before_it_was_emptied": {"height_A": 1.2, "neighbours_A": {"Si": [2.51, 2.51, 2.54, 2.63, 2.64, 2.65, 2.68, 2.86]}, "next_atom_beyond_those_A": 3.15, "Voronoi_volume_A3": 15.1}, "nearest_atom_to_that_site_now_A": 1.81, "host_atoms_well_off_their_sites": 4, "over_the_lowest_form_eV": {"r²SCAN": 0.22}}, {"form": "F", "atoms_between_sites": ["Si", "Si", "Si"], "element_of_the_empty_site": "Si", "emptiest_Si_site_before_it_was_emptied": {"height_A": 0.62, "neighbours_A": {"Si": [2.27, 2.4, 2.59, 2.65, 2.69], "Ti": [2.52, 2.62, 2.8, 2.91]}, "next_atom_beyond_those_A": 2.96, "Voronoi_volume_A3": 13.6}, "nearest_atom_to_that_site_now_A": 1.81, "host_atoms_well_off_their_sites": 2, "over_the_lowest_form_eV": {"r²SCAN": 0.23}}, {"form": "G", "emptiest_Ti_site_before_it_was_emptied": {"height_A": 1.2, "neighbours_A": {"Si": [2.51, 2.51, 2.54, 2.63, 2.64, 2.65, 2.68, 2.86]}, "next_atom_beyond_those_A": 3.15, "Voronoi_volume_A3": 15.1}, "nearest_atom_to_that_site_now_A": 2.25, "host_atoms_well_off_their_sites": 1, "over_the_lowest_form_eV": {"r²SCAN": 0.26}}, {"form": "H", "antisites": ["Si on Ti, 3.2 Å from the empty site"], "atoms_between_sites": ["Si", "Si", "Si", "Si", "Si"], "element_of_the_empty_site": "Si", "emptiest_Si_site_before_it_was_emptied": {"height_A": 0.99, "neighbours_A": {"Si": [2.53, 2.59, 2.69, 2.9, 3.1, 3.1, 3.14], "Ti": [2.66, 2.68, 2.73, 2.91, 3.15]}, "next_atom_beyond_those_A": 3.35, "Voronoi_volume_A3": 15.9}, "nearest_atom_to_that_site_now_A": 1.4, "host_atoms_well_off_their_sites": 4, "over_the_lowest_form_eV": {"r²SCAN": 0.3}}, {"form": "I", "antisites": ["Si on Ti, 3.2 Å from the empty site"], "atoms_between_sites": ["Si", "Si", "Si"], "element_of_the_empty_site": "Si", "emptiest_Si_site_before_it_was_emptied": {"height_A": 0.99, "neighbours_A": {"Si": [2.53, 2.59, 2.69, 2.9, 3.1, 3.1, 3.14], "Ti": [2.66, 2.68, 2.73, 2.91, 3.15]}, "next_atom_beyond_those_A": 3.35, "Voronoi_volume_A3": 15.9}, "nearest_atom_to_that_site_now_A": 1.36, "host_atoms_well_off_their_sites": 2, "over_the_lowest_form_eV": {"r²SCAN": 0.39}}, {"form": "J", "atoms_between_sites": ["Si"], "element_of_the_empty_site": "Si", "emptiest_Si_site_before_it_was_emptied": {"height_A": 0.62, "neighbours_A": {"Si": [2.27, 2.4, 2.59, 2.65, 2.69], "Ti": [2.52, 2.62, 2.8, 2.91]}, "next_atom_beyond_those_A": 2.96, "Voronoi_volume_A3": 13.6}, "nearest_atom_to_that_site_now_A": 1.93, "host_atoms_well_off_their_sites": 1, "over_the_lowest_form_eV": {"r²SCAN": 0.66}}, {"form": "K", "emptiest_Ti_site_before_it_was_emptied": {"height_A": 1.96, "neighbours_A": {"Si": [2.47, 2.54, 2.59, 2.59, 2.62, 2.71, 2.73, 2.79, 2.8, 2.91], "Ti": [3.12, 3.13, 3.23]}, "next_atom_beyond_those_A": 4.03, "Voronoi_volume_A3": 14.3}, "nearest_atom_to_that_site_now_A": 1.62, "host_atoms_well_off_their_sites": 3, "over_the_lowest_form_eV": {"r²SCAN": 0.98}}, {"form": "L", "antisites": ["Ti on Si, 4.8 Å from the empty site"], "atoms_between_sites": ["Si", "Si", "Si", "Si", "Si"], "element_of_the_empty_site": "Si", "emptiest_Si_site_before_it_was_emptied": {"height_A": 0.62, "neighbours_A": {"Si": [2.27, 2.4, 2.59, 2.65, 2.69], "Ti": [2.52, 2.62, 2.8, 2.91]}, "next_atom_beyond_those_A": 2.96, "Voronoi_volume_A3": 13.6}, "nearest_atom_to_that_site_now_A": 1.81, "host_atoms_well_off_their_sites": 2, "over_the_lowest_form_eV": {"r²SCAN": 1.12}}, {"form": "M", "atoms_between_sites": ["Si", "Si", "Si"], "element_of_the_empty_site": "Si", "emptiest_Si_site_before_it_was_emptied": {"height_A": 0.62, "neighbours_A": {"Si": [2.27, 2.4, 2.59, 2.65, 2.69], "Ti": [2.52, 2.62, 2.8, 2.91]}, "next_atom_beyond_those_A": 2.96, "Voronoi_volume_A3": 13.6}, "nearest_atom_to_that_site_now_A": 1.88, "host_atoms_well_off_their_sites": 3, "over_the_lowest_form_eV": {"r²SCAN": 1.47}}, {"form": "N", "emptiest_Ti_site_before_it_was_emptied": {"height_A": 1.96, "neighbours_A": {"Si": [2.47, 2.54, 2.59, 2.59, 2.62, 2.71, 2.73, 2.79, 2.8, 2.91], "Ti": [3.12, 3.13, 3.23]}, "next_atom_beyond_those_A": 4.03, "Voronoi_volume_A3": 14.3}, "nearest_atom_to_that_site_now_A": 2.14, "host_atoms_well_off_their_sites": 1, "over_the_lowest_form_eV": {"r²SCAN": 1.54}}, {"form": "O", "emptiest_Ti_site_before_it_was_emptied": {"height_A": 1.96, "neighbours_A": {"Si": [2.47, 2.54, 2.59, 2.59, 2.62, 2.71, 2.73, 2.79, 2.8, 2.91], "Ti": [3.12, 3.13, 3.23]}, "next_atom_beyond_those_A": 4.03, "Voronoi_volume_A3": 14.3}, "nearest_atom_to_that_site_now_A": 2.11, "host_atoms_well_off_their_sites": 3, "over_the_lowest_form_eV": {"r²SCAN": 1.56}}], "main_hops": [{"hop": 1, "between_forms": ["I", "N"], "atoms_that_move_A": [["Ti", 2.54], ["Si", 1.9], ["Si", 0.99], ["Si", 0.86]], "Ti_at_the_top": {"height_A": 1.31, "neighbours_A": {"Si": [2.48, 2.61, 2.67, 2.78, 2.81, 2.86, 2.97, 3.1], "Ti": [2.9]}, "next_atom_beyond_those_A": 3.18, "Voronoi_volume_A3": 17.6, "Bader_charge_e": 1.24}, "top_over_its_two_ends_eV": {"r²SCAN": [1.75, 0.6]}, "top_over_the_lowest_form_eV": {"r²SCAN": 2.14}}, {"hop": 2, "between_forms": ["O", "K"], "atoms_that_move_A": [["Si", 2.45], ["Ti", 2.02], ["Si", 0.86]], "Si_at_the_top": {"height_A": 0.63, "neighbours_A": {"Si": [2.26, 2.33, 2.45], "Ti": [2.45, 2.51, 2.76]}, "next_atom_beyond_those_A": 2.93, "Voronoi_volume_A3": 14.6, "Bader_charge_e": -0.59}, "top_over_its_two_ends_eV": {"r²SCAN": [0.78, 1.36]}, "top_over_the_lowest_form_eV": {"r²SCAN": 2.33}}, {"hop": 3, "between_forms": ["M", "L"], "atoms_that_move_A": [["Ti", 2.01], ["Si", 1.26]], "Ti_at_the_top": {"height_A": 1.43, "neighbours_A": {"Si": [2.37, 2.46, 2.58, 2.62, 2.69, 2.92, 2.95], "Ti": [3.02]}, "next_atom_beyond_those_A": 3.09, "Voronoi_volume_A3": 16.2, "Bader_charge_e": 1.19}, "top_over_its_two_ends_eV": {"r²SCAN": [0.9, 1.25]}, "top_over_the_lowest_form_eV": {"r²SCAN": 2.37}}, {"hop": 4, "between_forms": ["J", "L"], "atoms_that_move_A": [["Ti", 2.67], ["Si", 2.08], ["Si", 1.89], ["Si", 0.83]], "Ti_at_the_top": {"height_A": 0.93, "neighbours_A": {"Si": [2.45, 2.48, 2.53, 2.57, 2.6, 2.83, 2.84], "Ti": [2.86]}, "next_atom_beyond_those_A": 3.18, "Voronoi_volume_A3": 16.7, "Bader_charge_e": 1.2}, "top_over_its_two_ends_eV": {"r²SCAN": [1.84, 1.38]}, "top_over_the_lowest_form_eV": {"r²SCAN": 2.5}}], "lowest_route_along_[1-10]": {"hops_in_a_repeat": 15, "repeat_A": {"[1-10]": 1.16, "normal to [1-10]": 7.52}, "highest_hop": 4, "migration_barrier_eV": {"r²SCAN": 2.5, "PBEsol": 2.6, "RPBE": 2.32}}, "lowest_route_along_the_normal_to_[1-10]": {"hops_in_a_repeat": 15, "repeat_A": {"[1-10]": 1.16, "normal to [1-10]": 7.52}, "highest_hop": 4, "migration_barrier_eV": {"r²SCAN": 2.5, "PBEsol": 2.6, "RPBE": 2.32}}}], "result": {"in the perfect crystal": {"migration_barrier_eV": {"r²SCAN": 3.84, "PBEsol": 3.84, "RPBE": 3.57}}, "along [1-10]": {"migration_barrier_eV": {"r²SCAN": 2.5, "PBEsol": 2.6, "RPBE": 2.32}}, "along the normal to [1-10]": {"migration_barrier_eV": {"r²SCAN": 2.5, "PBEsol": 2.6, "RPBE": 2.32}}, "segregation_energy_eV_negative_if_bound": {"r²SCAN": -1.6, "PBEsol": -1.62, "RPBE": -1.45}, "easiest_top_over_the_lowest_state_in_the_perfect_crystal_eV": {"r²SCAN": 0.9, "PBEsol": 0.98, "RPBE": 0.87}, "easiest_direction_less_the_perfect_crystal_eV": {"r²SCAN": -1.34, "PBEsol": -1.24, "RPBE": -1.25}, "agreement": "The methods agree on the sign. In r²SCAN, PBEsol and RPBE the migration barrier is lower along the boundary. They span 0.10 eV, or 7% of the largest.", "with_the_segregation_energy_counted": {"about": "That difference plus the segregation energy is the change in the activation energy of the flux that this defect carries, while it's dilute and in equilibrium with the perfect crystal. A strongly bound one soon fills its sites, and then gains less. Another defect may carry more.", "easiest_direction_less_the_perfect_crystal_eV": {"r²SCAN": -2.95, "PBEsol": -2.87, "RPBE": -2.7}, "agreement": "The methods agree on the sign. In r²SCAN, PBEsol and RPBE that flux has a lower activation energy along the boundary. They span 0.25 eV, or 8% of the largest."}, "log10_rates": {"about": "The common logarithm of (kT/h) exp(−E/kT), per second, with that migration barrier as E. The prefactor is assumed, and entropies and correlation are left out, so it may be off by a few powers of ten. It's for a defect that is already there.", "at_100_C": {"easiest direction": {"r²SCAN": -20.9, "PBEsol": -22.2, "RPBE": -18.4, "spread": 3.8}, "perfect crystal": {"r²SCAN": -39.0, "PBEsol": -39.0, "RPBE": -35.3, "spread": 3.7}}, "at_400_C": {"easiest direction": {"r²SCAN": -5.6, "PBEsol": -6.3, "RPBE": -4.2, "spread": 2.1}, "perfect crystal": {"r²SCAN": -15.6, "PBEsol": -15.6, "RPBE": -13.6, "spread": 2.0}}}}, "structures": {"of": "the Ti vacancy, at the boundary, relaxed in r²SCAN", "cell_A": [[9.5151, 0.0, 0.0], [3.6002, 7.5218, 0.0], [0.0, 0.0, 28.5201]], "boundary_at_z_A": 14.26, "symbols": "Si Si Si Si Si Si Si Si Si Si Si Si Ti Ti Ti Ti Ti Ti Ti Ti Si Si Si Si Si Si Si Si Si Si Si Si Si Si Si Si Si Si Si Si Si Si Si Si Si Si Si Si Si Si Si Si Si Si Si Si Si Si Si Si Si Si Si Si Si Si Si Si Si Si Si Si Si Si Si Si Si Si Si Si Si Si Si Si Si Si Si Si Si Si Si Si Si Si Si Si Si Si Si Si Si Si Si Si Ti Ti Ti Ti Ti Ti Ti Ti Ti Ti Ti Ti Ti Ti Ti Ti Ti Ti Ti Ti Ti Ti Ti Ti Ti Ti Ti Ti Ti Ti Ti Ti Ti Ti Ti Ti Ti Ti Ti", "lowest_form_A": [[0.09, 6.03, 0.62], [2.33, 2.71, 0.8], [2.41, 7.12, 0.99], [1.09, 3.11, 26.73], [-0.12, 5.99, 26.88], [1.19, 0.91, 28.02], [4.85, 6.03, 0.62], [7.09, 2.71, 0.8], [7.17, 7.12, 0.99], [5.85, 3.11, 26.73], [4.64, 5.99, 26.88], [5.94, 0.91, 28.02], [-0.02, 3.61, 1.32], [1.09, 0.76, 1.96], [3.6, 1.86, 27.32], [2.4, 4.92, 28.02], [4.74, 3.61, 1.32], [5.85, 0.76, 1.96], [8.36, 1.86, 27.32], [7.16, 4.92, 28.02], [2.35, 4.87, 2.14], [3.52, 1.9, 2.77], [0.04, 5.92, 3.02], [1.17, 3.07, 3.52], [1.14, 0.71, 4.5], [1.18, 5.32, 5.14], [3.59, 1.81, 5.28], [3.61, 6.43, 5.86], [3.55, 4.12, 6.87], [-0.04, 1.2, 7.44], [1.24, 5.22, 7.64], [2.42, 2.31, 8.2], [2.36, -0.01, 9.21], [2.35, 4.63, 9.85], [0.05, 1.11, 9.96], [0.06, 5.75, 10.62], [0.07, 3.46, 11.54], [1.24, 0.48, 12.13], [2.57, 4.41, 12.51], [3.81, 1.52, 12.62], [2.44, 6.65, 13.74], [3.46, 1.52, 14.87], [1.12, 4.91, 14.88], [1.21, 0.3, 15.18], [1.2, 2.67, 16.34], [0.04, 5.64, 16.97], [3.53, 1.62, 17.25], [2.37, 4.48, 17.71], [2.44, 6.82, 18.73], [2.39, 2.22, 19.36], [-0.01, 5.72, 19.5], [-0.03, 1.1, 20.08], [0.03, 3.42, 21.08], [3.63, 6.33, 21.67], [2.35, 2.32, 21.86], [1.18, 5.21, 22.42], [1.25, 7.52, 23.42], [1.23, 2.9, 24.05], [3.56, 6.44, 24.19], [3.54, 1.8, 24.77], [3.61, 4.06, 25.82], [2.39, 7.06, 26.36], [7.11, 4.87, 2.14], [8.28, 1.9, 2.77], [4.8, 5.92, 3.02], [5.93, 3.07, 3.52], [5.89, 0.72, 4.5], [5.93, 5.32, 5.14], [8.35, 1.81, 5.28], [8.37, 6.43, 5.86], [8.31, 4.12, 6.86], [4.71, 1.2, 7.45], [5.99, 5.22, 7.64], [7.18, 2.3, 8.2], [7.08, -0.0, 9.2], [7.17, 4.61, 9.82], [4.81, 1.06, 9.98], [4.83, 5.72, 10.54], [4.74, 3.47, 11.6], [5.98, 0.22, 12.26], [7.15, 4.42, 12.41], [8.5, 1.56, 12.63], [8.01, 6.2, 13.83], [8.3, 1.5, 14.88], [6.02, 4.81, 15.06], [5.88, 0.42, 15.25], [5.96, 2.67, 16.37], [4.77, 5.64, 17.0], [8.28, 1.6, 17.25], [7.14, 4.48, 17.73], [7.19, 6.82, 18.72], [7.15, 2.22, 19.36], [4.75, 5.73, 19.5], [4.72, 1.11, 20.08], [4.79, 3.42, 21.09], [8.38, 6.33, 21.67], [7.11, 2.32, 21.86], [5.94, 5.22, 22.42], [6.01, 7.52, 23.42], [5.98, 2.9, 24.05], [8.31, 6.44, 24.19], [8.3, 1.8, 24.77], [8.37, 4.06, 25.82], [7.15, 7.06, 26.36], [2.39, 7.05, 3.68], [3.54, 4.16, 4.32], [1.19, 2.95, 6.06], [2.36, 0.05, 6.65], [3.59, 6.37, 8.42], [0.02, 3.46, 9.01], [2.4, 2.27, 10.73], [2.46, 6.84, 11.31], [1.22, 2.6, 13.75], [3.54, 3.96, 15.49], [2.44, 6.76, 16.19], [1.18, 0.48, 17.91], [0.03, 3.37, 18.53], [2.39, 4.58, 20.28], [1.22, 7.48, 20.87], [0.0, 1.16, 22.63], [3.58, 4.07, 23.25], [1.23, 5.26, 24.96], [1.19, 0.7, 25.58], [7.15, 7.05, 3.68], [8.29, 4.16, 4.32], [5.95, 2.95, 6.06], [7.12, 0.06, 6.65], [8.36, 6.36, 8.42], [4.77, 3.45, 9.02], [7.1, 2.24, 10.75], [7.16, 6.81, 11.4], [4.82, 5.71, 13.1], [6.01, 2.58, 13.73], [8.36, 3.92, 15.55], [7.19, 6.79, 16.17], [5.93, 0.48, 17.91], [4.78, 3.38, 18.55], [7.14, 4.58, 20.28], [5.98, 7.48, 20.88], [4.76, 1.16, 22.63], [8.34, 4.07, 23.24], [5.99, 5.26, 24.96], [5.95, 0.7, 25.58]], "top_of_the_easiest_route_A": [[0.09, 6.03, 0.62], [2.33, 2.71, 0.8], [2.41, 7.12, 0.99], [1.09, 3.11, 26.73], [-0.12, 5.99, 26.88], [1.19, 0.91, 28.02], [4.85, 6.03, 0.62], [7.09, 2.71, 0.8], [7.17, 7.12, 0.99], [5.85, 3.11, 26.73], [4.64, 5.99, 26.88], [5.94, 0.91, 28.02], [-0.02, 3.61, 1.32], [1.09, 0.76, 1.96], [3.6, 1.86, 27.32], [2.4, 4.92, 28.02], [4.74, 3.61, 1.32], [5.85, 0.76, 1.96], [8.36, 1.86, 27.32], [7.16, 4.92, 28.02], [2.34, 4.87, 2.13], [3.52, 1.9, 2.76], [0.02, 5.93, 3.01], [1.16, 3.08, 3.51], [1.11, 0.73, 4.5], [1.15, 5.33, 5.12], [3.55, 1.82, 5.28], [3.57, 6.44, 5.84], [3.5, 4.13, 6.85], [-0.08, 1.22, 7.42], [1.18, 5.24, 7.61], [2.36, 2.34, 8.2], [2.3, 0.02, 9.18], [2.29, 4.61, 9.77], [-0.0, 1.15, 9.93], [0.01, 5.73, 10.55], [-0.08, 3.42, 11.53], [1.08, 0.57, 12.16], [2.42, 4.48, 12.31], [3.47, 1.88, 13.09], [2.23, 6.74, 13.58], [1.56, 0.54, 14.88], [1.44, 4.99, 15.21], [-0.07, -1.07, 15.51], [1.4, 2.61, 16.35], [0.11, 5.54, 17.11], [3.57, 1.63, 17.16], [2.5, 4.38, 17.76], [2.41, 6.76, 18.66], [2.51, 2.14, 19.37], [0.08, 5.69, 19.57], [0.05, 1.02, 20.08], [0.1, 3.36, 21.13], [3.68, 6.29, 21.7], [2.41, 2.28, 21.89], [1.23, 5.19, 22.44], [1.3, 7.5, 23.46], [1.26, 2.89, 24.07], [3.59, 6.42, 24.22], [3.57, 1.79, 24.78], [3.62, 4.05, 25.83], [2.4, 7.05, 26.38], [7.1, 4.87, 2.13], [8.28, 1.9, 2.76], [4.78, 5.93, 3.01], [5.92, 3.08, 3.51], [5.86, 0.73, 4.49], [5.91, 5.33, 5.12], [8.31, 1.83, 5.27], [8.33, 6.45, 5.85], [8.26, 4.13, 6.84], [4.67, 1.23, 7.45], [5.93, 5.24, 7.61], [7.12, 2.34, 8.17], [7.02, 0.04, 9.16], [7.07, 4.63, 9.76], [4.74, 1.13, 9.98], [4.78, 5.75, 10.51], [4.65, 3.45, 11.55], [5.94, 0.51, 12.18], [7.1, 4.53, 12.27], [8.28, 1.58, 12.83], [7.08, 6.91, 13.81], [8.19, 3.59, 14.41], [6.09, 4.91, 14.98], [4.9, 1.07, 15.18], [6.22, 2.75, 16.43], [5.13, 5.45, 17.12], [8.38, 1.44, 17.45], [7.45, 4.43, 17.77], [7.28, 6.78, 18.8], [7.24, 2.19, 19.42], [4.78, 5.7, 19.54], [4.81, 1.07, 20.13], [4.87, 3.39, 21.13], [8.44, 6.31, 21.71], [7.17, 2.28, 21.91], [5.98, 5.2, 22.46], [6.06, 7.5, 23.45], [6.02, 2.9, 24.08], [8.35, 6.42, 24.21], [8.33, 1.79, 24.78], [8.38, 4.05, 25.83], [7.16, 7.06, 26.38], [2.37, 7.06, 3.67], [3.52, 4.17, 4.31], [1.15, 2.97, 6.05], [2.32, 0.07, 6.64], [3.53, 6.39, 8.39], [-0.05, 3.49, 8.98], [2.34, 2.27, 10.75], [2.39, 6.86, 11.19], [-0.05, 5.64, 13.13], [3.76, 3.77, 15.58], [1.58, 8.47, 15.19], [1.28, 0.38, 17.82], [0.18, 3.31, 18.6], [2.45, 4.53, 20.3], [1.31, 7.44, 20.92], [0.05, 1.13, 22.66], [3.63, 4.05, 23.26], [1.25, 5.24, 24.98], [1.21, 0.69, 25.59], [7.12, 7.06, 3.67], [8.27, 4.17, 4.3], [5.9, 2.97, 6.05], [7.08, 0.07, 6.63], [8.29, 6.39, 8.4], [4.72, 3.48, 8.99], [7.08, 2.28, 10.71], [7.09, 6.93, 11.36], [4.68, 5.72, 13.04], [5.9, 2.78, 13.67], [10.59, 2.82, 13.76], [7.37, 6.67, 16.29], [5.98, 0.48, 17.95], [4.92, 3.32, 18.58], [7.22, 4.55, 20.35], [6.04, 7.44, 20.9], [4.81, 1.14, 22.67], [8.38, 4.05, 23.27], [6.01, 5.24, 24.99], [5.97, 0.69, 25.59]]}, "notes_on_the_results": {"doubts": ["For the Ti vacancy, at the boundary: in this narrow cell it can travel through its periodic image, by a closed row of displaced atoms or by leaving a part of itself behind, which is no lone defect's route. Such forms, and the hops whose proposed paths do so, were set aside. ", "For the Ti vacancy, at the boundary: its highest hop along [1-10] moves 4 atoms at once, by 7.5 Å in all, in a cell only 8.3 Å wide, so its barrier may depend on that width.", "For the Ti vacancy, at the boundary: its highest hop along the normal to [1-10] moves 4 atoms at once, by 7.5 Å in all, in a cell only 8.3 Å wide, so its barrier may depend on that width."]}, "run_times": ["search for forms and paths on the learned potential PET-MAD, 3 runs (143 atoms): 37 to 11,675 s each on 16 vCPUs (AMD EPYC).", "r²SCAN relaxations of forms, paths and saddles in the DFT code, 164 runs (95 to 143 atoms): 110 to 5,364 s each on 8 vCPUs (AMD EPYC, AMD EPYC 9755, Intel Xeon).", "search for forms and paths on the learned potential PET-MAD, 31 runs (95 to 143 atoms): 3 to 2,621 s each on 8 vCPUs (AMD EPYC, Intel Xeon).", "r²SCAN relaxations of forms, paths and saddles in the DFT code, 3 runs (143 atoms): 11 to 53 s each on one H100.", "force constants on the learned potential PET-MAD, from which DFT's optimiser starts, 2 runs (143 atoms): 49 to 66 s each on 8 vCPUs (AMD EPYC 9755).", "r²SCAN single point, with a search for lower electronic states, in the DFT code, 19 runs (143 atoms): 27 to 41 s each on one H100.", "PBEsol stresses of the perfect crystal, for its lattice, in the DFT code (6 atoms): 76 s on 16 vCPUs (AMD EPYC).", "PBEsol single point, with a search for lower electronic states, in the DFT code, 4 runs (143 to 144 atoms): 18 to 20 s each on one H100.", "RPBE stresses of the perfect crystal, for its lattice, in the DFT code (6 atoms): 59 s on 16 vCPUs (AMD EPYC).", "RPBE single point, with a search for lower electronic states, in the DFT code, 4 runs (143 to 144 atoms): 17 to 23 s each on one H100.", "r²SCAN single point, with a search for lower electronic states, in the DFT code (144 atoms): 26 s on one H200.", "r²SCAN single point, with a search for lower electronic states, in the DFT code, 8 runs (95 to 96 atoms): 209 to 499 s each on 8 vCPUs (AMD EPYC, Intel Xeon).", "PBEsol single point, with a search for lower electronic states, in the DFT code, 3 runs (95 to 96 atoms): 115 to 444 s each on 8 vCPUs (AMD EPYC, Intel Xeon).", "RPBE single point, with a search for lower electronic states, in the DFT code, 3 runs (95 to 96 atoms): 99 to 141 s each on 8 vCPUs (AMD EPYC, Intel Xeon)."]}